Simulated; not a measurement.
{"formula": "Ba3MgTc2O9", "space_group": "P-3m1", "property": "band gap", "method": {"name": "HSE06, without phonons or spin–orbit coupling", "program": "dft", "known_error": "In our one test on a magnet of a 4d or 5d metal HSE06's gap was about 2 eV wider than the measured one, and in 44 magnetic insulators of 3d metals it missed by 0.7 eV on average."}, "notes": ["Whether the gap is direct is judged in the zone of the magnetic cell, which is twice as large as the crystal's primitive cell and folds its bands.", "The remaining notes are on the crystal's structure and ground state.", "r²SCAN can choose the wrong magnetic order, or give one to a crystal that really has none."], "caution": "Some of these results are doubtful; see the notes after them.", "structure": {"cell": {"a": 5.701, "c": 6.994}, "sites": [["Ba", "1a", 0, 0, 0], ["Ba", "2d", "1/3", "2/3", 0.3379], ["Mg", "1b", 0, 0, 0.5], ["Tc", "2d", "1/3", "2/3", 0.8312], ["O", "3e", 0.5, 0, 0], ["O", "6i", 0.1732, 0.8268, 0.6762]], "relaxed_in": "r²SCAN", "starting_structure": "a calculated one from the Alexandria database"}, "values": {"band_gap_eV": 1.36, "gap_type": "indirect, but nearly direct", "least_direct_gap_eV": 1.38}, "ground_state": {"method": "r²SCAN", "program": "dft", "energy_above_hull_meV_per_atom": 0, "band_gap_eV": 0.07, "magnetic_order": "antiferromagnetic", "kind_of_order_is_decided_in_this_method": false}, "notes_on_the_results": {"notes": ["HSE06's state is the lower of two that were found with the d or f orbitals filled differently, by 11 meV per atom.", "HSE06 can hold up moments and open a false gap in a compound of a 4d or 5d metal that is really a metal, as many ruthenates and molybdates are.", "The remaining notes are on the crystal's structure and ground state.", "The magnetic order is in doubt, since the runs that ranked the orders may have filled the orbitals differently.", "In its magnetic order, a distortion strains the crystal by up to 1.6% and shifts atoms by up to 0.02 Å, which is averaged out in the structure that is given."]}, "run_times": {"this_property": ["HSE06 single point with band energies, 2 runs (30 atoms, 30 k-points, bands at 6 k-points, spin-polarised): 76 s to 2.9 min each on 16 vCPUs (AMD EPYC).", "PBEsol+U single point, 6 runs (30 atoms, 12 k-points, spin-polarised): 14 to 23 s each on 4 vCPUs (AMD EPYC), summing to 1.8 min.", "PBEsol+U search for the lowest filling of the orbitals (30 atoms, 12 k-points, spin-polarised, light settings): 6.5 min on 4 vCPUs (AMD EPYC).", "Together these used 99 vCPU-minutes."]}}